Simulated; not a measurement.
{"step": "SiBr3Cl* → SiBr2Cl* + Br*", "face": "tetragonal MoSi₂(112)", "about": "Part of a network of reactions for the thermal atomic layer deposition of MoSi2 on itself. The slab was cut from the crystal at rev-vdW-DF2's lattice (a = 3.215, c = 7.867 Å), and is 8.3 Å thick, with its lowest 57% of atoms held and Si outermost. In rev-vdW-DF2 it had the lowest surface energy of 19 endings of 9 low-index faces that aren't polar, each in its smallest cell, at chemical potentials midway between those of the film's equilibria with its two neighbouring solids. In rev-vdW-DF2's tests of this slab with Cl, CO and an adatom, a finer k-mesh than the energies' moved an energy of adsorption by up to 0.02 eV (1.8%), a wider cell (where the site was the same) by 0.03 eV (2.3%), and more held layers by 0.09 eV (7.4%), where the percentages are of those energies' mean size. Its outer atoms shift off their symmetric places, in patterns that lie within 0.02 eV a cell of one another. The film is taken to be this form of the crystal, though it may grow in another, or be amorphous.", "method": "Plane-wave PAW DFT in our DFT code. rev-vdW-DF2 made the structures and vibrations, from starts that learned potentials proposed, and r²SCAN+rVV10, optB88-vdW and RPBE are single points on those structures. optB88-vdW is close kin to rev-vdW-DF2, so their agreement shows little, and RPBE has no dispersion, so it binds large fragments too weakly. A star marks what is adsorbed. Each fragment is alone in its cell on a clean face, where a film that grows is crowded and rough. Energies are electronic, with no zero-point energy unless they say so. The slab is Mo24Si60, with its lowest 48 atoms held, in a cell of 1.24 nm² by 27.5 Å, with a dipole correction. Its k-mesh is 2×2 shifted for structures and 3×3 for energies, which are extrapolated from a Gaussian smearing of 0.2 eV. Each energy had a search for lower electronic states. rev-vdW-DF2's also tested for a magnet, and the other methods have spin only where it found one. Wavenumbers are with the slab held still, so by the reduced mass the stretch of a bond to one of its atoms is too low, by up to about half where that atom is much the lighter. Reactants and products are each at their lowest found, and apart, from runs that aren't among those timed here. For a metal complex that any cycle doses, a whole silane, H2, O2, O3 and N2O, that is only among the forms in which it lands from the gas. Free molecules and solids were relaxed in rev-vdW-DF2 too, in cells and meshes of their own, and each method has one cutoff for them and the slab. Atoms count as bonded within 1.22 times the sum of their covalent radii plus 0.1 Å, and hollows of different stacking aren't told apart.", "search": "The learned potential PET-MAD began 18 scans and 40 guesses with the bonds half made, and refined the lowest, which it also tried at 24 other places. Another learned potential climbed from 32 copies of the lowest tops. DFT tried 3 of the lowest paths, and a lower one may exist. Moves between sites and conformers are taken to be faster than the step. One calculator jumped between all these structures, which is the likely cause of any warning on its trajectory's energy.", "known_errors": ["Against 15 barriers of small molecules on Ru, Rh, Ir and NiAl, derived from measurements (three are those of functionals that match molecular beams, one of them RPBE), the mean absolute error was 0.41 eV (46% of the mean size) in rev-vdW-DF2, 0.50 (55%) in r²SCAN+rVV10, 0.35 (39%) in optB88-vdW and 0.16 (18%) in RPBE. On average rev-vdW-DF2 put the 7 from the gas 0.56 eV (77%) too low, the 5 splittings on the surface 0.29 eV (31%) too low and the 3 recombinations 0.28 eV (22%) too high. In rev-vdW-DF2, 29 differences between them of over 0.2 eV (0.87 on average) were 58% off, and 86% had the right sign. So rev-vdW-DF2 missed our pass mark (0.2 eV and 25%, with differences under 50% off and 85% right in sign). RPBE met it. Trends between faces are barely tested. No measured case had a halogen, a precursor or a large ligand, or was on Mo or a silicide.", "A random 162 steps were searched again on PET-MAD alone, about three times as hard and from another seed. In rev-vdW-DF2 its top was over 0.1 eV lower (about 14% of a typical barrier) in 24, and that much higher in 11. Only 10 of the lower ones were converged saddles that lead to the products, and those were at most 0.5 eV lower.", "As a test of the program alone, VASP made r²SCAN+rVV10 single points on the same structures for 1099 steps of smaller fragments without spin. Its barriers differed from our DFT code's by a mean 0.004 eV (0.6% of their mean size), and by at most 0.03."], "outcome": "The top is a saddle that was converged on DFT's forces, with a negative curvature along its mode. DFT relaxations from its two sides gave the structures before and after it. Those could stop at 0.05 eV/Å, so either may be a shelf and no true minimum.", "top_above_the_reactants_eV": {"rev-vdW-DF2": 0.41, "r²SCAN+rVV10": 0.53, "optB88-vdW": 0.4, "RPBE": 0.63, "range": "0.23 eV, 47% of their mean size (0.13 eV without RPBE)"}, "top_above_the_free_molecule_eV": {"rev-vdW-DF2": -0.12, "r²SCAN+rVV10": -0.02, "optB88-vdW": -0.24, "RPBE": 0.9, "range": "1.14 eV, 356% of their mean size (0.22 eV without RPBE)", "signs": "differ, but only by RPBE's"}, "reaction_energy_eV": {"rev-vdW-DF2": -1.57, "r²SCAN+rVV10": -1.67, "optB88-vdW": -1.58, "RPBE": -1.51, "range": "0.16 eV, 10% of their mean size (0.10 eV without RPBE)", "signs": "agree"}, "rates": {"about": "By transition-state theory, at kT/h over the highest in free energy of the top and the two sides, with no tunnelling, diffusion or count of equivalent paths. Where two fragments meet, a constant is per site, and is to be multiplied by both coverages. The adsorbate's atoms vibrate harmonically on a rigid slab, with imaginary modes and those under 50 cm⁻¹ raised to that, which understates the entropy of what is loosely bound.", "°C": [200, 300, 400], "forward": {"rev-vdW-DF2_zero_point_change_to_the_top_eV": -0.02, "rev-vdW-DF2_prefactor_over_the_top_at_300_°C_per_s": "2.8e+12", "log10_rate_constant_per_s": {"rev-vdW-DF2": [8.3, 9.1, 9.6], "r²SCAN+rVV10": [7.0, 8.0, 8.6], "optB88-vdW": [8.4, 9.1, 9.6], "RPBE": [5.9, 7.0, 7.9], "range": [2.5, 2.1, 1.7], "range_without_RPBE": [1.4, 1.1, 1.0]}}, "backward": {"rev-vdW-DF2_zero_point_change_to_the_top_eV": -0.01, "rev-vdW-DF2_prefactor_over_the_top_at_300_°C_per_s": "1.8e+12", "log10_rate_constant_per_s": {"rev-vdW-DF2": [-8.7, -5.0, -2.5], "r²SCAN+rVV10": [-11.1, -7.0, -4.2], "optB88-vdW": [-8.8, -5.1, -2.5], "RPBE": [-10.5, -6.5, -3.7], "range": [2.4, 2.0, 1.7], "range_without_RPBE": [2.4, 2.0, 1.7]}}, "from_the_gas": {"about": "Of an ideal gas that is trapped at every collision, and then either leaves or takes this step, on 15 sites a nm².", "collisions_per_site_and_s_at_10_Pa": [4600.0, 4200.0, 3900.0], "log10_chance_per_collision": {"rev-vdW-DF2": [-3.7, -3.7, -3.7], "r²SCAN+rVV10": [-4.8, -4.6, -4.5], "optB88-vdW": [-2.4, -2.7, -2.8], "RPBE": [-14.5, -12.7, -11.3], "range": [12.1, 10.0, 8.5], "range_without_RPBE": [2.4, 1.9, 1.7]}}}, "in_rev-vdW-DF2": {"apart": {"SiBr3Cl*": "no bond to the slab", "Br*": "Br to 1 Si", "SiBr2Cl*": "Si to 1 Si"}, "along_the_path": {"before": {"eV_against_the_top_on_the_structures_mesh": -0.39, "parting_Si2–Br5_Å": 2.21, "bonded": "no bond to the slab"}, "top": {"eV_against_the_top_on_the_structures_mesh": 0.0, "parting_Si2–Br5_Å": 2.29, "bonded": "Si to 1 Si"}, "after": {"eV_against_the_top_on_the_structures_mesh": -1.13, "parting_Si2–Br5_Å": 3.89, "bonded": "Si to 1 Si; Br to 1 Si"}}, "at_the_top": {"bonds_to_the_slab_Å": {"Si2–Si(s)": [2.88]}, "own_bonds_Å": {"Cl1–Si2": 2.09, "Si2–Br3": 2.26, "Si2–Br4": 2.29, "Si2–Br5": 2.29}, "bader_charge_e": -0.29, "bader_charges_e": {"Cl1": -0.72, "Si2": 2.26, "Br3": -0.62, "Br4": -0.61, "Br5": -0.6}, "work_function_eV": {"clean": 4.58, "with_it": 5.42}, "largest_move_of_a_slab_atom_Å": 0.18, "wavenumbers_cm-1": "75i 11 21 22 38 54 81 86 91 159 165 212 405 418 457", "structure_Å": "Cl1 0.00 0.00 5.10; Si2 -0.22 -0.26 3.04; Br3 -1.56 -2.08 3.04; Br4 1.96 -0.71 2.57; Br5 -1.21 1.77 2.62; Si(s) -0.46 -0.47 0.18"}}, "notes": ["SiBr3Cl* is taken as it lands from the gas, with no full bond from its Si to the slab. A form with one may be much lower, and may be the one in which it lands on another face.", "In RPBE the reactant lies above the free molecule at this structure, so that method's rates here mean little."], "run_times": ["a search for a fragment's poses with the learned potential PET-MAD (89 atoms): 658 s on 16 vCPUs (AMD EPYC).", "a search for a step's saddles with the learned potential PET-MAD (89 atoms): 1,909 s on 16 vCPUs (AMD EPYC).", "rev-vdW-DF2 search for a saddle and its ends in our DFT code, with the learned potential PET-MAD choosing the steps, 2 runs (89 atoms): 590 to 2,680 s each on 16 vCPUs (AMD EPYC).", "rev-vdW-DF2 relaxation of a slab in our DFT code (84 atoms): 23 s on 16 vCPUs (AMD EPYC).", "rev-vdW-DF2 single point on a slab in our DFT code, with a search for lower electronic states, 3 runs (84 to 89 atoms): 18 to 291 s each on 16 vCPUs (AMD EPYC).", "r²SCAN+rVV10 single point on a slab in our DFT code, with a search for lower electronic states, 2 runs (84 to 89 atoms): 123 to 215 s each on 16 vCPUs (AMD EPYC).", "optB88-vdW single point on a slab in our DFT code, with a search for lower electronic states, 2 runs (84 to 89 atoms): 34 to 50 s each on 16 vCPUs (AMD EPYC).", "RPBE single point on a slab in our DFT code, with a search for lower electronic states, 2 runs (84 to 89 atoms): 23 to 29 s each on 16 vCPUs (AMD EPYC).", "searches for saddles and their ends with a learned potential, and not DFT (89 atoms): 11 s on one shared H100.", "rev-vdW-DF2 force constants of an adsorbate by finite differences in our DFT code (89 atoms): 397 s on 16 vCPUs (AMD EPYC)."]}